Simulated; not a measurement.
{"formula": "BaLaSi4N7", "space_group": "P6_3mc", "property": "electric field gradients and quadrupole couplings", "method": {"name": "r²SCAN", "program": "dft", "known_error": "In our tests on 74 crystals, 83 quadrupole couplings of various elements lay typically 10% from the measured ones, and within 25% four times in five, though small ones can be far off."}, "notes": ["The gradients are for atoms at rest. Vzz is the tensor's principal value of largest size. A coupling is the size of eQVzz/h, for the isotope's tabulated quadrupole moment Q (Stone, IAEA, INDC(NDS)-0833, 2021). A site's number counts its element's sites in the structure's order.", "The remaining notes are on the crystal's structure and ground state.", "The gap in r²SCAN is typically 20 to 30% too narrow, by our tests."], "structure": {"cell": {"a": 6.185, "c": 10.087}, "sites": [["Ba", "2b", "1/3", "2/3", 0], ["La", "2b", "1/3", "2/3", 0.3717], ["Si", "2a", 0, 0, 0.4534], ["Si", "6c", 0.1749, 0.8251, 0.681], ["N", "2a", 0, 0, 0.2638], ["N", "6c", 0.148, 0.852, 0.5144], ["N", "6c", 0.4835, 0.5165, 0.7283]], "relaxed_in": "r²SCAN", "starting_structure": "a guess, made by putting other elements into another crystal's structure, and relaxing or resizing it with learned potentials"}, "values": {"sites": {"Ba": {"Vzz_1e21_V_per_m2": 0.2, "asymmetry": 0.0, "isotope": "137Ba", "quadrupole_coupling_size_MHz": 1.14, "highest_NQR_line_MHz": 0.572}, "La": {"Vzz_1e21_V_per_m2": -4.71, "asymmetry": 0.0, "isotope": "139La", "quadrupole_coupling_size_MHz": 23.4, "highest_NQR_line_MHz": 5.02}, "Si1": {"Vzz_1e21_V_per_m2": 3.8, "asymmetry": 0.0}, "Si2": {"Vzz_1e21_V_per_m2": 5.99, "asymmetry": 0.38}, "N1": {"Vzz_1e21_V_per_m2": -0.67, "asymmetry": 0.0, "Vzz_axis": "along c (towards a neighbouring Si)", "isotope": "14N", "quadrupole_coupling_size_MHz": 0.33, "highest_NQR_line_MHz": 0.248}, "N2": {"Vzz_1e21_V_per_m2": 3.06, "asymmetry": 0.29, "Vzz_axis": "towards a neighbouring Si", "isotope": "14N", "quadrupole_coupling_size_MHz": 1.51, "highest_NQR_line_MHz": 1.25}, "N3": {"Vzz_1e21_V_per_m2": 3.86, "asymmetry": 0.33, "Vzz_axis": "at right angles to c", "isotope": "14N", "quadrupole_coupling_size_MHz": 1.91, "highest_NQR_line_MHz": 1.59}}}, "ground_state": {"method": "r²SCAN", "program": "dft", "energy_above_hull_meV_per_atom": 88, "magnetic_order": "none"}, "notes_on_the_results": {"notes": ["By Löwdin's projections, N1's p orbital along the axis of Vzz holds 1.45 electrons, and the two across it 1.45 each on average; N2's p orbital along the axis of Vzz holds 1.41 electrons, and the two across it 1.55 each on average; N3's p orbital along the axis of Vzz holds 1.39 electrons, and the two across it 1.56 each on average. These counts move charge from anions to cations, so they compare only between sites with like neighbours, and to about 0.03 electron. In our tests an imbalance of under 0.2 electron followed the gradient poorly."]}, "run_times": {"this_property": ["r²SCAN single point with electric field gradients (26 atoms, 144 k-points): 23 s on 4 vCPUs (AMD EPYC).", "r²SCAN single point (26 atoms, 144 k-points): 30 s on 4 vCPUs (AMD EPYC).", "Together these used 3.5 vCPU-minutes."]}}